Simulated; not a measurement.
{"formula": "NdPd2O4", "space_group": "I4_1/a", "property": "surface energy and work function", "of": {"face": "(1 0 1)", "terminations": ["O, with NdO at 0.25 Å beneath it as cut", "O, with O at 1.01 Å and 3 Pd at 1.14 Å beneath it as cut"]}, "method": {"name": "r²SCAN on a slab", "program": "our DFT code", "known_error": "In our r²SCAN tests, work functions were 0.2 eV too low on average and up to 0.7 (37 faces of 16 crystals), and five elements' mean surface energies within 21% of measurement; compounds' are untested."}, "notes": ["The slab was started in the crystal's magnetic order, and no other was tried at the face.", "The surface stress is rough: in our test on one face of a metal, it went from 0.8 to 1.9 N/m with the mesh and the thickness.", "The cut breaks 11.6 Nd–O (2.43 to 2.51 Å) and 5.8 Pd–O (2.00 to 2.01 Å) bonds per nm², for the two new faces together.", "The slab's two sides differ, so its energy and stress are their means, and any pair of numbers is in the order of the terminations.", "The slab is bare and stoichiometric. A learned potential (PET-OMat) chose its cut and starting positions, from which r²SCAN relaxed it, with its middle held. A reconstruction may have been missed, and no other thickness was tried.", "The remaining notes are on the crystal's structure and ground state.", "Nd is calculated as trivalent, with its 4f electrons held in the core, so their moment and levels are left out. Its PAW file is pslibrary's, regenerated with an added f projector that was set by agreement with VASP."], "values": {"mean_surface_energy_J_per_m2": 1.46, "work_function_eV": [4.63, 5.83], "mean_tensile_surface_stress_averaged_over_directions_N_per_m": 0.3, "outer_atoms_move_out_from_slab_middle_A": [{"O": -0.07}, {"O": -0.14}]}, "structure": {"origin_choice": 2, "cell": {"a": 5.87, "c": 10.19}, "sites": [["Nd", "4a", 0, 0.25, 0.125], ["Pd", "8d", 0, 0, 0.5], ["O", "16f", 0.1496, 0.0492, 0.3243]], "relaxed_in": "r²SCAN", "starting_structure": "a calculated one from the Materials Project", "slab": {"atoms": 42, "thickness_A": 15.3, "surface_cell": {"a": 5.87, "b": 6.57, "gamma": 116.5}}}, "ground_state": {"method": "r²SCAN", "program": "our DFT code", "energy_above_hull_meV_per_atom": 0, "magnetic_order_without_4f_moments": "none"}, "run_times": {"this_property": ["The learned potential PET-OMat, first guess at the structure, which DFT may not use (14 atoms): 8 s on 4 vCPUs (Intel Xeon).", "The learned potential PET-OMat, screening and relaxations of candidate slabs, 3 runs (at most 96 atoms): from 1.8 min (1 face) to 4.6 min (12 faces) on 16 vCPUs, summing to 9.1 min.", "Our DFT code, r²SCAN relaxation in a fixed cell (70 atoms, 24 k-points, spin-polarised, cell with vacuum, 7 steps): 24 s on one H100 GPU.", "Our DFT code, r²SCAN relaxation in a fixed cell, 3 runs (spin-polarised, cell with vacuum, 6 steps): from 4.1 min (42 atoms, 42 k-points) to 6.2 min (84 atoms, 28 k-points) on 16 vCPUs (AMD EPYC), summing to 16 min.", "Our DFT code, r²SCAN single point (70 atoms, 54 k-points, spin-polarised, cell with vacuum): 23 s on one H100 GPU.", "Our DFT code, r²SCAN single point, 7 runs: from 48 s (28 atoms, 650 k-points) to 6.1 min (42 atoms, 90 k-points, spin-polarised, cell with vacuum) on 16 vCPUs, summing to 19 min.", "Our DFT code, r²SCAN single point, 2 runs (14 atoms, 1,170 k-points, spin-polarised): 8.9 to 9.3 min each on 4 vCPUs (Intel Xeon).", "Together these used 13 vCPU-hours and 47 s of an H100.", "These runs were for 3 cuts of its faces together."]}}